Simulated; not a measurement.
{"material": "amorphous Ta₆₂Ba₁₅Zr₁₃Ge₁₀ oxide", "nominal_atomic_percent": {"Ba": 4.75, "Ge": 3.16, "O": 68.35, "Ta": 19.62, "Zr": 4.11}, "how_its_cells_were_made": "The learned potential PET-MAD-S 1.6 cooled 6 melts of about 102 atoms (starting temperature 4000 to 4500 K) at 88 to 98 K/ps, with its pressure corrected to DFT's, to 45% of their starting temperature, and then to 300 K in a few ps. VASP, in r²SCAN+rVV10 without spin, then relaxed each glass's atoms and volume at 0 K. Springs kept the hot anions from pairing. So fast a quench leaves more disorder than a real glass has, and the composition may really crystallise or unmix.", "cell": "Number 4 of 6. One cell's values scatter about the glass's.", "atoms_in_the_cell": {"Ba": 4, "Ge": 4, "O": 70, "Ta": 20, "Zr": 4}, "structure": {"method": "A learned potential's quench, last relaxed in r²SCAN+rVV10 by our DFT code.", "cubic_cell_side_angstrom": 11.19, "positions_angstrom": {"Ba": [[4.13, 0.68, 1.15], [9.0, 5.37, 10.91], [3.07, 8.13, 8.23], [7.48, 2.59, 6.21]], "Ge": [[4.06, 8.44, 0.82], [0.32, 2.08, 0.71], [6.65, 8.34, 7.48], [2.45, 0.26, 4.58]], "O": [[1.1, 6.18, 0.98], [10.3, 5.6, 2.86], [4.25, 9.33, 2.32], [9.76, 0.95, 5.51], [6.87, 11.08, 5.74], [4.69, 8.01, 5.0], [6.15, 2.22, 0.41], [9.87, 2.73, 7.57], [0.53, 8.21, 7.81], [1.49, 6.48, 9.82], [7.54, 8.54, 6.04], [4.04, 5.75, 9.94], [9.12, 10.28, 3.99], [5.09, 1.54, 5.39], [1.44, 1.75, 8.45], [4.96, 5.76, 3.48], [7.55, 1.77, 3.48], [10.97, 8.12, 3.92], [6.96, 4.14, 9.7], [3.59, 0.81, 7.46], [3.77, 10.46, 5.31], [5.17, 3.12, 2.75], [5.8, 6.75, 7.62], [2.77, 10.6, 9.46], [2.5, 7.37, 2.99], [5.35, 9.51, 7.59], [4.49, 6.78, 1.06], [6.94, 10.74, 0.24], [5.44, 4.07, 5.41], [0.52, 3.73, 0.1], [0.39, 9.66, 10.13], [7.91, 1.62, 9.76], [9.31, 5.23, 8.3], [8.36, 7.42, 3.45], [1.06, 5.99, 4.62], [7.78, 8.5, 8.81], [11.1, 1.85, 2.38], [5.25, 8.97, 10.83], [10.1, 9.02, 6.3], [8.11, 8.24, 0.94], [9.88, 6.39, 5.74], [11.13, 11.12, 8.12], [6.68, 6.8, 10.24], [2.31, 3.94, 9.18], [8.71, 10.67, 7.66], [7.94, 4.4, 2.98], [8.66, 2.2, 1.22], [3.18, 3.14, 6.4], [1.99, 8.3, 5.55], [9.28, 10.88, 1.68], [0.75, 5.8, 7.01], [9.33, 4.07, 5.28], [6.07, 1.18, 8.04], [3.45, 5.83, 6.46], [1.76, 1.17, 0.19], [2.76, 4.18, 4.15], [2.49, 8.57, 0.11], [1.26, 0.83, 5.68], [0.65, 3.39, 6.35], [3.24, 4.26, 0.92], [10.52, 1.13, 10.75], [3.14, 1.51, 3.59], [11.0, 8.16, 1.49], [7.26, 5.86, 5.37], [8.97, 10.05, 10.24], [5.01, 3.69, 8.37], [1.95, 10.17, 3.53], [10.21, 7.58, 10.03], [6.4, 4.71, 1.06], [4.24, 1.86, 9.86]], "Ta": [[7.09, 2.99, 2.04], [11.11, 1.49, 6.89], [2.05, 4.75, 5.84], [0.64, 7.85, 10.94], [3.24, 8.73, 4.03], [0.26, 7.62, 5.99], [5.71, 5.57, 9.24], [4.24, 2.96, 4.5], [8.61, 0.52, 11.11], [6.12, 2.37, 9.63], [1.23, 0.21, 9.7], [2.04, 4.9, 10.76], [4.76, 5.12, 1.79], [8.55, 10.22, 5.89], [7.21, 8.92, 10.7], [5.14, 0.08, 6.68], [8.72, 5.7, 4.22], [10.27, 4.66, 6.88], [3.32, 2.54, 8.27], [0.61, 6.72, 2.86]], "Zr": [[9.37, 8.84, 2.57], [9.42, 1.03, 3.21], [10.08, 9.27, 8.54], [5.29, 6.11, 5.43]]}}, "density": {"method": "The volume that VASP's r²SCAN+rVV10 gave after the learned potential's quench.", "known_error": "It was 4% from the measured density (root mean square) in 45 oxide glasses and dense films.", "g_per_cm3": 7.04}, "thermal_conductivity": {"method": "Calculated by the harmonic theory of Allen and Feldman, in r²SCAN+rVV10 without spin, by our plane-wave PAW DFT code. That relaxed the cell's atoms again at its volume, to 0.003 eV/Å, and found its force constants by perturbation theory, at 500 eV and Γ. They were interpolated to 4×4×4 wavevectors, with the long-ranged forces of the Born charges. A mode's diffusivity sums its couplings to the others by the heat flux, and we gave that sum's delta function a Gaussian's standard deviation of 1.1 meV, which is four spacings of the lower half of the modes. The modes have Bose–Einstein statistics, and the structure is frozen at every temperature. Anharmonicity, the long free paths of sound waves, any electrons' heat and a film's interfaces are left out.", "known_error": "It usually reads low, and it failed its check on films. For about 55 bulk oxide glasses at room temperature, it gave a median 0.8 of the measured value, and 0.65 to 1.1 for eight in ten. About a quarter of those were measured as diffusivities, which we multiplied by our own heat capacities. For 19 oxide and nitride films the median was 0.8 too, but that range was 0.5 to 1.6, and it predicted the changes between one laboratory's films no better than assuming none. In–Zn and In–Ga–Zn oxides read 0.45 to 0.75, and no oxide of Hf or Zr could be checked. Other temperatures are nearly unchecked, and the cold values can be much lower still, as Si₃N₄'s was at 100 K.", "at_300_k_w_per_m_k": 0.694, "along_x_y_and_z_at_300_k_w_per_m_k": [0.677, 0.731, 0.675], "by_temperature_w_per_m_k": {"100 K": 0.358, "150 K": 0.485, "200 K": 0.577, "250 K": 0.645, "300 K": 0.694, "400 K": 0.757, "500 K": 0.793, "600 K": 0.815}}, "dielectric_response": {"method": "Perturbation theory in r²SCAN+rVV10 by our DFT code, on a shifted 2×2×2 mesh, with the ions' part from the harmonic modes at Γ. One soft mode can dominate that part in a cell.", "known_error": "These weren't themselves checked against measurements. In 356 oxide cells both constants were a median 2% above those of a method in VASP, whose static constant erred by about 25% against measured oxides. That one was 1.6 to 1.8 times too high for five of nine films with much La or Zr, and only 0.4 to 0.6 of the four highest measured constants, those of Nb₂O₅, SrTa₂O₆, LaLuO₃ and a bismuth borate.", "electronic_dielectric_constant": 4.17, "static_dielectric_constant": 20.8, "mean_born_charges_e": {"Ba": 2.9, "Ge": 3.77, "O": -2.41, "Ta": 6.02, "Zr": 5.35}}, "run_times": ["r²SCAN+rVV10 relaxation, perturbation theory with a field and Allen–Feldman sums in our DFT code (102 atoms): 649 s on 16 vCPUs (AMD EPYC)."]}